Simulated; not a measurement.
{"formula": "YNiSi3", "space_group": "Cmmm", "property": "thermal expansion", "method": {"name": "the quasi-harmonic approximation to first order (Grüneisen's relation), by finite displacements in r²SCAN", "program": "The DFT code for the forces and stresses, with our own scripts for the phonons and their sums", "known_error": "In our test of r²SCAN on 24 metals, mostly elements, the mean coefficient near 300 K was typically 10% from the measured one, and nine in ten were within 27%, while along an axis r²SCAN and PBEsol differed by up to 7 × 10⁻⁶/K in seven metals, and by 17 in a layered one."}, "notes": ["The phonons are frozen waves at 2 special wavevectors, in supercells of up to 40 atoms, with the crystal pulled and pushed by up to 0.8%.", "The modes and the stiffness are kept as at 0 K, so above 300 K a real crystal's coefficient usually rises further than these do.", "The full quasi-harmonic approximation, which lets the crystal soften as it swells and here, as a simplification, takes each frequency as a straight line in the strain, is no surer than the first order.", "In our test, a finer set of wavevectors typically moved the Grüneisen parameter of a group of modes by under 0.1, but by up to 0.4, and its mean frequency by up to 6%.", "The listed modes are at the volume of 0 K, and their Grüneisen parameters are for pressure from all sides. A single mode's is less sure than a group's, above all at a low frequency.", "In a metal the axes are much less sure than their mean.", "Left out are defects, melting and other changes of phase, and any anharmonicity beyond the modes' shift with strain.", "A mean coefficient is over the directions, and at one temperature unless a range is named. The bulk moduli are Reuss's bound. Those at 0 and 300 K are the static lattice's at those temperatures' volumes, so they have only the softening that comes from swelling. The modes are grouped by frequency, and their Grüneisen parameters are weighted by heat capacity. Those, the thermal pressures and any compliances are at the volume of 0 K with zero-point motion, and the mean coefficient is the thermal pressure over three times the modulus there.", "Wavevectors q are in the reciprocal axes of the conventional cell."], "values": {"mean_linear_expansion_at_300_K_1e-6_per_K": 9.3, "expansion_by_axis_at_300_K_1e-6_per_K": {"a": 10.2, "b": 5.6, "c": 12.0}, "thermal_pressure_by_axis_at_300_K_MPa_per_K": {"a": 3.5, "b": 3.2, "c": 3.5}, "compliances_at_0_K_per_TPa": {"S11": 4.39, "S22": 3.55, "S33": 4.93, "S12": -0.86, "S13": -0.69, "S23": -0.82}, "mean_linear_expansion_by_temperature_1e-6_per_K": {"100 K": 4.8, "200 K": 8.1, "300 K": 9.3, "400 K": 9.8, "500 K": 10.1, "700 K": 10.4, "1000 K": 10.5, "1300 K": 10.6}, "mean_linear_expansion_from_300_to_1000_K_1e-6_per_K": 10.2, "fully_quasi_harmonic_expansion_at_300_K_1e-6_per_K": 9.7, "mean_gruneisen_parameter_at_300_K": 1.54, "mean_frequency_by_third_of_the_modes_cm-1": {"lowest": 140, "middle": 221, "highest": 389}, "gruneisen_parameter_by_third_of_the_modes": {"lowest": 1.7, "middle": 1.4, "highest": 1.6}, "part_of_mean_expansion_by_third_of_the_modes_1e-6_per_K": {"lowest": 3.7, "middle": 2.8, "highest": 2.7}, "thermal_pressure_at_300_K_MPa_per_K": 3.4, "zero_point_swelling_percent_of_volume": 0.56, "volume_at_300_K_Å3_per_atom": 16.42, "density_at_300_K_g_per_cm3": 4.69, "static_bulk_modulus_GPa": 126, "bulk_modulus_at_0_K_GPa": 123, "bulk_modulus_at_300_K_GPa": 121, "heat_capacity_at_constant_pressure_at_300_K_J_per_K_mol_atoms": 22.3, "specific_heat_at_300_K_J_per_g_K": 0.48, "electrons_part_of_heat_capacity_J_per_K_mol_atoms": 0.2, "calculated_wavevectors": [{"at": "q = (0, 0, 1/4)", "percent_of_zone": 50.0, "modes_as_cm-1_and_gruneisen_parameter": [[79, 2.1], [90, 1.1], [123, 1.6], [123, 1.0], [129, 2.5], [134, 1.8], [135, 1.4], [137, 1.6], [163, 1.9], [164, 1.3], [169, 1.6], [175, 1.51], [182, 1.72], [186, 1.28], [192, 1.27], [225, 1.51], [238, 1.12], [247, 1.48], [264, 1.53], [275, 1.04], [294, 1.27], [342, 1.75], [364, 1.82], [371, 1.62], [374, 1.41], [375, 1.51], [408, 2.11], [426, 1.65], [470, 1.19], [478, 1.24]]}, {"at": "q = (1/2, 1/2, 1/4)", "percent_of_zone": 50.0, "modes_as_cm-1_and_gruneisen_parameter": [[122, 2.9], [127, 3.5], [143, 1.5], [146, 1.3], [154, 1.4], [160, 1.7], [162, 1.4], [167, 1.2], [174, 1.32], [176, 1.74], [182, 1.45], [185, 1.88], [187, 0.6], [192, 1.36], [202, 0.96], [235, 1.38], [248, 1.36], [249, 1.39], [281, 1.27], [303, 1.4], [315, 1.42], [316, 1.44], [329, 1.54], [341, 1.4], [387, 1.76], [391, 1.57], [414, 1.94], [415, 1.94], [474, 1.23], [475, 1.23]]}]}, "measured": ["Measured on YSi3Ni (Amm2): volume 16.59 Å³/atom (diffraction)."], "structure": {"cell": {"a": 3.925, "b": 20.932, "c": 3.955}, "sites": [["Y", "4i", 0, 0.1687, 0], ["Ni", "4j", 0, 0.3902, 0.5], ["Si", "4i", 0, 0.4438, 0], ["Si", "4j", 0, 0.0562, 0.5], ["Si", "4j", 0, 0.2824, 0.5]], "relaxed_in": "r²SCAN", "starting_structure": "a calculated one from the Materials Project"}, "ground_state": {"method": "r²SCAN", "program": "dft", "energy_above_hull_meV_per_atom": 0, "magnetic_order": "none"}, "notes_on_the_results": {"notes": ["The wavevectors were chosen by the learned potentials PET-OMAD and PET-MAD, which give 11.2 and 11.1 × 10⁻⁶/K for the mean coefficient at 300 K, on structures that the potentials relaxed and DFT didn't. To judge by them, this set may miss the mean coefficient by 0.2 × 10⁻⁶/K, and an axis by 1.2.", "No mode at these wavevectors has a negative Grüneisen parameter.", "In DFT the crystal has no imaginary mode at the wavevectors that were calculated for these numbers, near the volume that zero-point motion gives it. The electrons are smeared by 0.25 eV, which can hide an instability that comes from states near the Fermi level. The crystal is stable throughout the zone in the learned potentials PET-OMAD, PET-MAD and PET-OMat, on structures that the potentials relaxed and DFT didn't.", "A separate calculation of its harmonic spectrum, by frozen waves, found no imaginary mode at its own wavevectors."]}, "run_times": {"this_property": ["The learned potential PET-OMAD, relaxation, and quasi-harmonic phonons in supercells (10-atom unit cell): 1.9 min on 4 vCPUs (AMD EPYC).", "The learned potential PET-MAD, relaxation, and quasi-harmonic phonons in supercells (10-atom unit cell): 2.6 min on 4 vCPUs (AMD EPYC).", "The learned potential PET-OMat, relaxation, and quasi-harmonic phonons in supercells (10-atom unit cell): 1.9 min on 4 vCPUs (AMD EPYC).", "r²SCAN single point, 17 runs (10 atoms, 432 k-points): 13 to 61 s each on 4 vCPUs, summing to 7.8 min.", "r²SCAN single point, 87 runs: from 19 s (10 atoms, 432 k-points) to 48 s (40 atoms, 54 k-points) on 16 vCPUs (AMD EPYC), summing to 47 min.", "Together these used 13 vCPU-hours."]}}